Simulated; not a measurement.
{"series": "The resistivity of foreign atoms on the Sc site of ScSi", "what_changes": "the foreign element", "about": "These values are gathered from the members' own records, and the series may have further members that aren't given here. A pair of members is compared in the methods that have both. The methods disagree on it if two put it in opposite orders, each by more than any stated margin, and it's otherwise too close to tell if one is within that margin. Signs are counted likewise. A percentage is null where the mean size is within the margin. Agreement between methods doesn't show that they're right.", "quantities": [{"quantity": "the added resistivity in the dilute limit, in µΩ·cm per at.%, as a mean over directions", "methods_and_checks": ["The cold residual resistivity of a lone relaxed defect, by plane-wave PAW DFT, with no spin–orbit coupling. This method passed its lab check on elemental metals. The main method differed from the measured residual resistivities of 67 solutes and vacancies, in 12 elemental metals, by 30% on average, where our limit for passing is 35%. The 6 vacancies were off by a factor of 1.6 on average (5 too high), and the 12 solutes in cobalt by a factor of 1.6 on average (11 too low). The worst was a magnetic solute, too low by a factor of 4.9 in r²SCAN, but within a quarter in three other functionals. The main method differed from 6 less certain values, among them Ru's only two, by a factor of 2.3 on average. We found no measurement for Rh, Ir or a compound."], "members": [{"member": "C beside a vacancy on the Sc site", "note": "In r²SCAN it's only metastable, since the same atoms are 0.12 eV lower as a pair: C in a hole 3.0 Å from a vacancy on the Sc site. Another form lies within 0.04 eV, and may be the real one.", "r²SCAN": 73.9, "PBEsol": 70.4, "RPBE": 73.1, "LAK": 71.4}, {"member": "N beside a vacancy on the Sc site", "note": "In r²SCAN it lies 0.3 eV above two separate defects, N between the sites and a vacancy on the Sc site, so it's probably only metastable against parting into those. Another form lies within 0.04 eV, and may be the real one.", "r²SCAN": 62.5, "PBEsol": 59.7, "RPBE": 61.9, "LAK": 60.6}, {"member": "O in a hole 2.9 Å from a vacancy on the Sc site", "r²SCAN": 67.8, "PBEsol": 65.4, "RPBE": 67.2, "LAK": 64.9}, {"member": "Cl bound to a vacancy on the Sc site", "r²SCAN": 52.2, "PBEsol": 49.4, "RPBE": 52.0, "LAK": 52.7}], "agreement": {"margin": 0.1, "all methods": {"on_each_member's_sign": {"agree": 4, "disagree": 0}, "on_each_pair's_order": {"agree": 6, "disagree": 0}}, "PBEsol against r²SCAN": {"on_each_member's_sign": {"agree": 4, "disagree": 0}, "on_each_pair's_order": {"agree": 6, "disagree": 0}, "mean_difference": -2.87, "mean_absolute_difference_as_percent_of_the_mean_size": 4.5, "mean_absolute_difference_in_changes_between_members_as_percent_of_their_mean_size": 4.7}, "RPBE against r²SCAN": {"on_each_member's_sign": {"agree": 4, "disagree": 0}, "on_each_pair's_order": {"agree": 6, "disagree": 0}, "mean_difference": -0.55, "mean_absolute_difference_as_percent_of_the_mean_size": 0.9, "mean_absolute_difference_in_changes_between_members_as_percent_of_their_mean_size": 2.6}, "LAK against r²SCAN": {"on_each_member's_sign": {"agree": 4, "disagree": 0}, "on_each_pair's_order": {"agree": 6, "disagree": 0}, "mean_difference": -1.7, "mean_absolute_difference_as_percent_of_the_mean_size": 3.0, "mean_absolute_difference_in_changes_between_members_as_percent_of_their_mean_size": 15.3}}}]}